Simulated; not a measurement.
{"formula": "Ag2BeSnSe4", "space_group": "I-4", "property": "large polarons", "method": {"name": "r²SCAN+rVV10, by Fröhlich's model and Feynman's solution of it, from the band masses, the Born charges and the vibrations at Γ, with the response to a field in r²SCAN", "program": "dft", "known_error": "In our tests on six simple semiconductors and halides, the electrons' coupling lay within 20% of the value that follows from measurements in five (listed by Devreese, arXiv:cond-mat/0004497) and was half of it in CuCl (whose measured phonon we took from memory), and holes, edges of d or f bands and compounds of Pb, Bi or Po weren't tested."}, "notes": ["Spin–orbit coupling is left out. Where the edge is made of the p, d or f levels of Sn or Se, it can change a mass severalfold, and the other values change with the mass.", "Masses are in electron masses, at the polar phonons' energy from each band edge, and α is the Fröhlich coupling. The model leaves out short-range forces, which can trap a carrier whatever its α.", "Here k is in the reciprocal vectors of the cell that is given.", "The remaining notes are on the crystal's structure and ground state.", "r²SCAN+rVV10 puts Cu's and Ag's filled d levels too high, so such a compound's gap is typically 0.6 to 1.1 eV too narrow, and can close."], "caution": "Some of these results are doubtful; see the notes after them.", "structure": {"cell": {"a": 5.965, "c": 10.844}, "sites": [["Ag", "2a", 0, 0, 0], ["Ag", "2c", 0, 0.5, 0.25], ["Be", "2b", 0, 0, 0.5], ["Sn", "2d", 0, 0.5, 0.75], ["Se", "8g", 0.2159, 0.227, 0.6127]], "relaxed_in": "r²SCAN+rVV10", "starting_structure": "a calculated one from the Alexandria database"}, "values": {"electron_frohlich_coupling": null, "electron_polaron_binding_meV": null, "electron_polaron_mass_m_e": null, "hole_frohlich_coupling": null, "hole_polaron_binding_meV": null, "hole_polaron_mass_m_e": null, "mean_longitudinal_polar_phonon_meV": null}, "ground_state": {"method": "r²SCAN+rVV10", "program": "dft", "energy_above_hull_meV_per_atom": 15, "magnetic_order": "none"}, "notes_on_the_results": {"notes": ["A polar vibration is so soft that the coupling depends on small errors in the forces. The lowest polar one lies at 23 cm⁻¹, and its kinetic energy is 65% Ag and 32% Se. Adding (2.5 meV)² to the square of each vibration's energy changes the coupling by more than our limit of 8%.", "ε∞ is 8.28 and ε₀ is 11.0, and 1/ε∞ − 1/ε₀, as a mean over directions, is 0.0295. The longitudinal polar modes that screen most lie between 10 and 60 meV. One mean stands for them only roughly. Of all this, only ε∞ counts as a value.", "Electrons, at Γ: the conductivity mass is 0.12, and α uses ⟨√m⟩² = 0.12. Summed over the polar modes, α is 0.26, and with a mean phonon of 24 meV the length √(ħ/2mω) is 35.6 Å. The polaron is bound by 6.4 meV, and its mass is 0.13. None of these numbers for the electrons counts as a value, since they rest on that soft vibration.", "Holes, at Γ: the conductivity mass is 0.42, and α uses ⟨√m⟩² = 0.62. Summed over the polar modes, α is 0.59, and with a mean phonon of 24 meV the length √(ħ/2mω) is 15.9 Å. The polaron is bound by 14.3 meV, and its mass is 0.50. With the band's anisotropy, the coupling is taken to add to the polaron's mass as α = 0.95 would in a round band. By direction and band, the masses run from about 0.13 to 1.5 or more, so one mass stands for them only roughly. Another valley at a point near k = (0.56, 0.02, 0), 0.12 eV further from the gap, is left out. None of these numbers for the holes counts as a value, since they rest on that soft vibration.", "With so narrow a calculated gap, ε∞ and a light band's mass can be far off, and the polarons' values with them."]}, "run_times": {"this_property": ["r²SCAN+rVV10 finite-difference Γ-point phonons with their ground state (8 atoms, 128 k-points): 94 s on 16 vCPUs (AMD EPYC).", "r²SCAN DFPT permittivity and Born charges with their ground state (8 atoms, 128 k-points, 9×9×9 k-mesh for the density and further k-points of its own for the field's response): 70 s on 16 vCPUs (AMD EPYC).", "r²SCAN+rVV10 single point with band energies, 4 runs (8 atoms, 128 k-points): from 13 s (bands at 15 k-points) to 22 s (bands at 49 k-points) on 4 vCPUs (AMD EPYC), summing to 63 s.", "Together these used 48 vCPU-minutes."]}}